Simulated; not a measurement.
{"formula": "Ti2Rh3Zn", "space_group": "P4/mmm", "property": "Bader charges", "method": {"name": "r²SCAN, with Bader's analysis of the density", "program": "our DFT code", "known_error": "In our tests on over 100 crystals, our DFT code's and VASP's mean charges of an element differed by 0.01 e in the median, and by about 0.3 e at most, in perchlorates, where our DFT code's match a calculation with all the electrons."}, "notes": ["Sites are numbered by element in the order of the structure's list, and are given only where an element's atoms differ by 0.05 e or more.", "A Bader charge is not an oxidation state: in a salt it's usually smaller, and in an alloy it also counts how the atoms share the space.", "Our own script averages the atoms' charges, and gives any maximum of the density on a bond between two like atoms of a non-metal or metalloid to those atoms.", "Electrons between the atoms, as in an electride, count as an atom's unless the density has a maximum there."], "structure": {"cell": {"a": 3.11, "c": 8.852}, "sites": [["Ti", "2g", 0, 0, 0.1762], ["Rh", "1c", 0.5, 0.5, 0], ["Rh", "2h", 0.5, 0.5, 0.3308], ["Zn", "1b", 0, 0, 0.5]], "relaxed_in": "r²SCAN", "starting_structure": "a calculated one from the Alexandria database"}, "values": {"mean_charges_e": {"Ti": 1.52, "Rh": -1.12, "Zn": 0.32}, "charges_of_unlike_sites_e": {"Rh1": -1.35, "Rh2": -1.0}, "mean_basin_volumes_Å3": {"Ti": 9.1, "Rh": 18.6, "Zn": 11.6}}, "ground_state": {"method": "r²SCAN", "program": "our DFT code", "energy_above_hull_meV_per_atom": 35, "magnetic_order": "none"}, "run_times": {"this_property": ["Our DFT code, r²SCAN single point with Bader charges (6 atoms, 968 k-points): 17 s on 4 vCPUs (Intel Xeon)."]}}